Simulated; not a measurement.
{"formula": "Cd(SeH)Br", "space_group": "C2/m", "property": "electric field gradients and quadrupole couplings", "method": {"name": "r²SCAN+rVV10", "program": "dft", "known_error": "In our tests on 74 crystals, 83 quadrupole couplings of various elements lay typically 10% from the measured ones, and within 25% four times in five, though small ones can be far off."}, "notes": ["The gradients are for atoms at rest. Vzz is the tensor's principal value of largest size. A coupling is the size of eQVzz/h, for the isotope's tabulated quadrupole moment Q (Stone, IAEA, INDC(NDS)-0833, 2021).", "Our tests had no ²H.", "The remaining notes are on the crystal's structure and ground state.", "The gap in r²SCAN+rVV10 is typically 20 to 30% too narrow, by our tests."], "caution": "The crystal's structure or ground state is in some doubt; see the notes after the results.", "structure": {"cell": {"a": 11.95, "b": 4.208, "c": 10.206, "beta": 125.62}, "sites": [["Cd", "4i", 0.1803, 0, 0.1818], ["H", "4i", 0.3052, 0, 0.5982], ["Se", "4i", 0.2006, 0, 0.6314], ["Br", "4i", 0.0747, 0, 0.8742]], "relaxed_in": "r²SCAN+rVV10", "starting_structure": "a calculated one, made by putting other elements into a structure from the Materials Project or the Crystallography Open Database and relaxing it with the learned potential PET-OMat"}, "values": {"sites": {"Cd": {"Vzz_1e21_V_per_m2": 11.6, "asymmetry": 0.03}, "H": {"Vzz_1e21_V_per_m2": 1.68, "asymmetry": 0.03, "isotope": "2H", "quadrupole_coupling_size_MHz": 0.116, "highest_NQR_line_MHz": 0.088}, "Se": {"Vzz_1e21_V_per_m2": 28.9, "asymmetry": 0.41}, "Br": {"Vzz_1e21_V_per_m2": -20.7, "asymmetry": 0.55, "Vzz_axis": "along b", "isotope": "79Br", "quadrupole_coupling_size_MHz": 155, "highest_NQR_line_MHz": 81.2}}}, "ground_state": {"method": "r²SCAN+rVV10", "program": "dft", "energy_above_hull_meV_per_atom": 40, "magnetic_order": "none"}, "notes_on_the_results": {"notes": ["By Löwdin's projections, Br's p orbital along the axis of Vzz holds 1.98 electrons, and the two across it 1.84 each on average. These counts move charge from anions to cations, so they compare only between sites with like neighbours, and to about 0.03 electron. In our tests an imbalance of under 0.2 electron followed the gradient poorly.", "The remaining notes are on the crystal's structure and ground state.", "The crystal's relaxation moved far from the starting structure."]}, "run_times": {"this_property": ["r²SCAN+rVV10 single point with electric field gradients (8 atoms, 200 k-points): 31 s on 4 vCPUs (Intel Xeon).", "r²SCAN+rVV10 single point (8 atoms, 200 k-points): 27 s on 4 vCPUs (Intel Xeon).", "Together these used 3.9 vCPU-minutes."]}}